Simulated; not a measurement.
{"formula": "LaBi3Ti3O12", "space_group": "Pc", "property": "relaxed structure and formation energy", "method": {"name": "r²SCAN", "program": "dft", "known_error": "On oxides and halides in our tests, it missed measured formation enthalpies by 0.07 eV per atom and volumes by 1% on average. Its competing phases and elements may have used any of our builds. Put on one zero, their energies agreed within 0.13 meV per atom in nine of ten, but about one magnetic run in fifty ended in another state."}, "notes": ["A learned potential took the relaxation's first steps, and DFT finished it. No distortion of lower symmetry was looked for, except any that an order of spins or orbitals brings, so the crystal may be unstable against one.", "The values with spin–orbit coupling rest on a further run, with no atom moved. All the others leave it out. In our tests on four compounds of Pb, formation energies lay 0.12 eV per atom below measured enthalpies on average without the coupling, and 0.03 below with it.", "The hull is built from a list of measured and predicted phases of these elements, in the same method. Most of those were relaxed by a learned potential and then loosely by DFT, which in a few left the potential's cell as it was.", "In our tests the cohesive energies of 22 transition metals missed by 0.4 eV per atom on average, and a compound carries its elements' errors in proportion.", "Without spin–orbit coupling, which lowers free atoms of Tl, Pb, Bi and Po, the cohesive energy is too high.", "A label such as Bi1 counts that element's sites, in the structure's order.", "Our list of phases has no other structure of this formula, so none was compared.", "The relaxed crystal is itself among the listed phases, one from the Materials Project."], "values": {"formation_energy_eV_per_atom": -2.646, "energy_above_hull_meV_per_atom": 0, "cohesive_energy_eV_per_atom": 5.75, "band_gap_eV": 2.79, "gap_is_direct": false, "least_direct_gap_eV": 2.88, "density_g_per_cm3": 7.5, "volume_Å3_per_atom": 12.84, "magnetic_order": "none", "formation_energy_with_spin_orbit_eV_per_atom": -2.57, "band_gap_with_spin_orbit_eV": 2.77, "least_direct_gap_with_spin_orbit_eV": 2.86, "dimensions_of_bonding": 3, "is_polar": true, "nearest_neighbours_Å": {"Ti–O": 1.76, "Bi–O": 2.19, "La–O": 2.46}, "neighbours": {"La": "11 O at 2.46 to 2.97 Å [1 more O at 3.23 Å]", "Bi1": "8 O (5 at 2.26 to 2.48 and 3 at 2.79 to 2.90 Å) [2 more O at 3.13 to 3.18 Å]", "Bi2 and Bi3": "6 O at 2.19 to 2.58 Å", "Ti1": "6 O at 1.87 to 2.04 Å [TiO₆ octahedron, angles 85 to 95°]", "Ti2 and Ti3": "6 O (5 at 1.76 to 2.05 and 1 at 2.36 to 2.38 Å) [TiO₆ octahedron, uneven bonds, angles 75 to 105°]", "O1": "2 Ti at 1.91 and 2.36 Å and 4 La at 2.46 to 2.96 Å", "O2": "2 Ti at 1.89 and 2.04 Å (152° apart), 2 La at 2.48 and 2.97 Å and 1 Bi at 2.79 Å", "O3": "2 Ti at 1.87 and 2.02 Å (161° apart), 2 Bi at 2.80 and 2.90 Å and 1 La at 2.83 Å", "O4": "2 Ti at 2.02 and 2.38 Å and 2 Bi at 2.27 and 2.34 Å", "O5": "2 Ti at 1.93 and 2.05 Å (145° apart) and 2 Bi at 2.44 and 2.48 Å", "O6": "2 Ti at 1.92 and 2.05 Å (153° apart) and 1 Bi at 2.26 Å", "O7 and O10": "1 Ti at 1.76 to 1.78 Å and 2 Bi at 2.50 to 2.58 Å", "O8 and O9": "4 Bi at 2.19 to 2.50 Å", "O11 and O12": "2 Ti at 1.93 to 2.00 Å (148 to 164° apart) and 2 La at 2.46 to 2.69 Å"}, "shortest_distances_of_other_pairs_Å": {"Bi–Ti": 3.2, "La–Ti": 3.38, "Bi–Bi": 3.67, "Ti–Ti": 3.8, "La–La": 3.81}, "lowest_mixture_of_other_formulas": [{"formula": "La3Bi13Ti12O48", "space_group": "P1", "share_of_atoms": 0.8, "formation_energy_eV_per_atom": -2.557, "structure_is_by_analogy": true}, {"formula": "La2Bi2Ti3O12", "space_group": "Fmm2", "share_of_atoms": 0.2, "formation_energy_eV_per_atom": -2.99, "structure_is_from": "the Materials Project"}], "energy_above_that_mixture_meV_per_atom": -3}, "structure": {"cell": {"a": 16.846, "b": 5.402, "c": 5.427, "beta": 98.96}, "sites": [["La", "2a", 0.0004, 0.2475, -0.0105], ["Bi", "2a", 0.2645, 0.2603, 0.1835], ["Bi", "2a", 0.5552, 0.2296, 0.3373], ["Bi", "2a", 0.7089, 0.2717, 0.917], ["Ti", "2a", 0.129, 0.2508, 0.5686], ["Ti", "2a", 0.388, 0.2464, 0.6951], ["Ti", "2a", 0.8743, 0.2514, 0.4296], ["O", "2a", 0.0153, 0.2063, 0.4981], ["O", "2a", 0.1158, 0.4556, 0.2483], ["O", "2a", 0.141, 0.0432, 0.8481], ["O", "2a", 0.2478, 0.319, 0.5858], ["O", "2a", 0.3533, 0.0283, 0.9398], ["O", "2a", 0.3766, 0.4522, 0.375], ["O", "2a", 0.4922, 0.1967, 0.7401], ["O", "2a", 0.6311, 0.4911, 0.6027], ["O", "2a", 0.6314, 0.0095, 0.1016], ["O", "2a", 0.7688, 0.3006, 0.3683], ["O", "2a", 0.8901, 0.0072, 0.178], ["O", "2a", 0.9074, 0.4961, 0.6953]], "relaxed_in": "r²SCAN", "before_relaxation": {"source": "a calculated one from the Materials Project", "space_group": "Pc", "cell": {"a": 16.983, "b": 5.447, "c": 5.469, "beta": 98.96}, "sites": [["La", "2a", 0, 0.2479, 0], ["Bi", "2a", 0.2644, 0.2572, 0.1831], ["Bi", "2a", 0.5551, 0.2265, 0.3109], ["Bi", "2a", 0.7087, 0.274, 0.8909], ["Ti", "2a", 0.1297, 0.2514, 0.5746], ["Ti", "2a", 0.3887, 0.2471, 0.6947], ["Ti", "2a", 0.8735, 0.251, 0.4337], ["O", "2a", 0.0163, 0.1971, 0.4997], ["O", "2a", 0.1145, 0.4553, 0.2488], ["O", "2a", 0.1448, 0.0439, 0.8521], ["O", "2a", 0.2478, 0.3229, 0.5852], ["O", "2a", 0.3526, 0.028, 0.9383], ["O", "2a", 0.3788, 0.454, 0.377], ["O", "2a", 0.4928, 0.1895, 0.7433], ["O", "2a", 0.6295, 0.4958, 0.5882], ["O", "2a", 0.6335, 0.0034, 0.0881], ["O", "2a", 0.7683, 0.3015, 0.3734], ["O", "2a", 0.8887, 0.0173, 0.171], ["O", "2a", 0.9081, 0.4872, 0.708]]}}, "notes_on_the_results": {"notes": ["Through its 11 O, La shares faces with 4 La and 6 Ti, edges with 1 Bi and 2 Ti, and corners with 4 La and 2 Bi. Through its 8 O, Bi1 shares faces with 2 Ti, edges with 1 La, 2 Bi and 4 Ti, and corners with 2 La, 2 Bi and 2 Ti. Through their 6 O, Bi2 and Bi3 each share edges with 6 Bi, and corners with 2 Bi (Bi–O–Bi 114 to 115°) and 2 Ti. Through its 6 O, Ti1 shares faces with 2 La and 1 Bi, edges with 2 La and 2 Bi, and corners with 1 Bi and 6 Ti (Ti–O–Ti 152 to 167°). Through its 6 O, Ti2 shares a face with 1 Bi, edges with 2 Bi, and corners with 3 Bi and 5 Ti (Ti–O–Ti 145 to 157°). Through its 6 O, Ti3 shares faces with 4 La, and corners with 2 Bi and 5 Ti (Ti–O–Ti 148 to 167°).", "The formation energy is relative to double hcp La, rhombohedral Bi, ω-Ti (lower in r²SCAN than its usual form) and O₂ molecules.", "No moments survive from a start with parallel spins.", "The band gap is indirect, from a point near k = (0, 0.2, 0) to Γ. At their nearest, the two edges' k-points lie 0.23 Å⁻¹ apart. The least direct gap lies at the zone-boundary point k = (0.5, 0, 0). Here k is in the reciprocal axes of the conventional cell.", "Without spin–orbit coupling, a wide gap in r²SCAN of an oxide of Bi is typically within about 10% of the measured edge of absorption."]}, "run_times": {"relaxation_and_ground_state": ["The learned potential PET-MAD, first guess at the structure, which DFT may not use (38 atoms): 28 s on 4 vCPUs (AMD EPYC).", "r²SCAN single point, 2 runs (38 atoms): 19 s (24 k-points, spin-polarised) and 32 s (84 k-points) on 16 vCPUs (AMD EPYC).", "r²SCAN single point (38 atoms, 12 k-points): 18 s on 4 vCPUs (AMD EPYC).", "r²SCAN relaxation (38 atoms, 24 k-points, 9 steps): 36 s on 16 vCPUs (AMD EPYC).", "r²SCAN single point with band energies, 2 runs (38 atoms, 24 k-points): 19 s (bands at 18 k-points) and 33 s (bands at 51 k-points) on 16 vCPUs (AMD EPYC).", "r²SCAN+SOC single point with band energies (38 atoms, 12 k-points, bands at 14 k-points): 36 s on 16 vCPUs (AMD EPYC).", "Together these used 50 vCPU-minutes."]}}